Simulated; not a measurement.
{"formula": "Li2VO2(PO4)", "space_group": "Pna2_1", "property": "Raman spectrum", "method": {"name": "harmonic modes at Γ, from force constants, Born charges and Raman tensors by perturbation theory in r²SCAN, with Placzek's formula for a powder's areas at 532 nm and 300 K, off resonance", "program": "The DFT code, with our own scripts for the modes, their symmetries and their areas", "known_error": "In our tests on 40 insulators, half of 110 measured Raman lines were met within 1.4%, and nine in ten within 7%; the line of largest area was the one that is measured strongest in 8 of 10 crystals (whose spectra we took from memory), and no efficiency was set against a measured one."}, "notes": ["Strongest means of largest area. Widths aren't calculated, and a narrow line may stand taller.", "Only a few kinds of bond are examined in naming a mode's motion, so it may also stretch others.", "Stability away from Γ wasn't calculated.", "The remaining notes are on the crystal's structure and ground state.", "In a chromate or an alkali metal's vanadate, the gap in r²SCAN can be too wide, as four were by 15 to 23% in our tests."], "structure": {"cell": {"a": 10.295, "b": 4.63, "c": 8.52}, "sites": [["Li", "4a", 0.0885, 0.0262, 0], ["Li", "4a", 0.1317, 0.5343, 0.2976], ["V", "4a", 0.1094, 0.481, 0.6792], ["P", "4a", 0.2181, 0.0827, 0.4809], ["O", "4a", 0.0121, 0.2992, 0.1501], ["O", "4a", 0.0489, 0.2564, 0.8064], ["O", "4a", 0.0817, 0.232, 0.4894], ["O", "4a", 0.2125, 0.7361, 0.1182], ["O", "4a", 0.215, 0.757, 0.49], ["O", "4a", 0.221, 0.6876, 0.8236]], "relaxed_in": "r²SCAN", "starting_structure": "a calculated one from the Materials Project"}, "values": {"lines_allowed_by_symmetry": 117, "strongest_line_cm-1": 977, "strongest_line_percent_of_area": 19, "strongest_line_efficiency_1e-9_per_cm_per_sr": 150, "total_efficiency_1e-9_per_cm_per_sr": 800, "lines": [{"frequency_cm-1": 78, "symmetry": "B2", "area_percent_of_strongest": "<1", "kinetic_energy_and_motion": "O 58%, P 21%, V 15%"}, {"frequency_cm-1": 83, "symmetry": "A1", "area_percent_of_strongest": "<1", "kinetic_energy_and_motion": "O 49%, V 29%, P 18%"}, {"frequency_cm-1": 99, "symmetry": "A2", "area_percent_of_strongest": "<1", "kinetic_energy_and_motion": "V 48%, O 40%"}, {"frequency_cm-1": 100, "symmetry": "B1", "area_percent_of_strongest": 2, "kinetic_energy_and_motion": "V 48%, O 42%"}, {"frequency_cm-1": 108, "symmetry": "A1", "area_percent_of_strongest": 2, "kinetic_energy_and_motion": "O 77%"}, {"frequency_cm-1": 118, "symmetry": "A2", "area_percent_of_strongest": "<1", "kinetic_energy_and_motion": "O 48%, V 36%"}, {"frequency_cm-1": 126, "symmetry": "B2", "area_percent_of_strongest": "<1", "kinetic_energy_and_motion": "O 62%, P 18%, V 18%"}, {"frequency_cm-1": 154, "symmetry": "A2", "area_percent_of_strongest": "<1", "kinetic_energy_and_motion": "O 54%, P 17%, V 17%"}, {"frequency_cm-1": 156, "symmetry": "B1", "area_percent_of_strongest": "<1", "kinetic_energy_and_motion": "O 60%, P 26%"}, {"frequency_cm-1": 158, "symmetry": "A1", "area_percent_of_strongest": 8, "kinetic_energy_and_motion": "O 55%, P 18%, V 18%"}, {"frequency_cm-1": 164, "symmetry": "A2", "area_percent_of_strongest": "<1", "kinetic_energy_and_motion": "O 57%, P 24%"}, {"frequency_cm-1": 170, "symmetry": "A1", "area_percent_of_strongest": 9, "kinetic_energy_and_motion": "O 58%, V 16%, Li 16%"}, {"frequency_cm-1": 172, "symmetry": "B2", "area_percent_of_strongest": 4, "kinetic_energy_and_motion": "O 59%, V 27%"}, {"frequency_cm-1": 181, "symmetry": "B1", "area_percent_of_strongest": "<1", "kinetic_energy_and_motion": "O 83%, Li 16%"}, {"frequency_cm-1": 182, "symmetry": "A2", "area_percent_of_strongest": "<1", "kinetic_energy_and_motion": "O 62%, Li 29%"}, {"frequency_cm-1": 193, "symmetry": "B2", "area_percent_of_strongest": 1, "kinetic_energy_and_motion": "O 67%, V 20%"}, {"frequency_cm-1": 201, "symmetry": "A1", "area_percent_of_strongest": 10, "kinetic_energy_and_motion": "O 53%, Li 33%"}, {"frequency_cm-1": 201, "symmetry": "B1", "area_percent_of_strongest": 5, "kinetic_energy_and_motion": "O 55%, V 21%, P 16%"}, {"frequency_cm-1": 206, "symmetry": "B2", "area_percent_of_strongest": 3, "kinetic_energy_and_motion": "O 62%, V 24%"}, {"frequency_cm-1": 206, "symmetry": "A2", "area_percent_of_strongest": "<1", "kinetic_energy_and_motion": "O 93%"}, {"frequency_cm-1": 214, "symmetry": "A2", "area_percent_of_strongest": 2, "kinetic_energy_and_motion": "O 49%, Li 24%"}, {"frequency_cm-1": 223, "symmetry": "B2", "area_percent_of_strongest": "<1", "kinetic_energy_and_motion": "O 71%"}, {"frequency_cm-1": 224, "symmetry": "A1", "area_percent_of_strongest": 2, "kinetic_energy_and_motion": "O 53%, V 25%"}, {"frequency_cm-1": 227, "symmetry": "B1", "area_percent_of_strongest": 6, "kinetic_energy_and_motion": "O 71%, Li 19%"}, {"frequency_cm-1": 229, "symmetry": "A1", "area_percent_of_strongest": 5, "kinetic_energy_and_motion": "O 44%, Li 35%, V 17%"}, {"frequency_cm-1": 231, "symmetry": "B1", "area_percent_of_strongest": 1, "kinetic_energy_and_motion": "Li 56%, O 26%, V 17%"}, {"frequency_cm-1": 242, "symmetry": "B1", "area_percent_of_strongest": 2, "kinetic_energy_and_motion": "O 54%, V 21%"}, {"frequency_cm-1": 244, "symmetry": "B2", "area_percent_of_strongest": 1, "kinetic_energy_and_motion": "Li 52%, O 41%"}, {"frequency_cm-1": 248, "symmetry": "B1", "area_percent_of_strongest": 4, "kinetic_energy_and_motion": "O 92%"}, {"frequency_cm-1": 254, "symmetry": "A2", "area_percent_of_strongest": "<1", "kinetic_energy_and_motion": "O 53%, Li 44%"}, {"frequency_cm-1": 254, "symmetry": "B2", "area_percent_of_strongest": 9, "kinetic_energy_and_motion": "O 48%, Li 46%"}, {"frequency_cm-1": 258, "symmetry": "A1", "area_percent_of_strongest": 21, "kinetic_energy_and_motion": "O 57%, Li 42%"}, {"frequency_cm-1": 268, "symmetry": "A2", "area_percent_of_strongest": 1, "kinetic_energy_and_motion": "O 75%, Li 15%"}, {"frequency_cm-1": 269, "symmetry": "A1", "area_percent_of_strongest": 19, "kinetic_energy_and_motion": "O 65%, Li 32%"}, {"frequency_cm-1": 272, "symmetry": "B2", "area_percent_of_strongest": 2, "kinetic_energy_and_motion": "O 56%, Li 36%"}, {"frequency_cm-1": 278, "symmetry": "B1", "area_percent_of_strongest": 1, "kinetic_energy_and_motion": "O 58%, Li 31%"}, {"frequency_cm-1": 279, "symmetry": "B2", "area_percent_of_strongest": 2, "kinetic_energy_and_motion": "O 46%, Li 43%"}, {"frequency_cm-1": 280, "symmetry": "A1", "area_percent_of_strongest": 3, "kinetic_energy_and_motion": "O 58%, Li 40%"}, {"frequency_cm-1": 282, "symmetry": "B1", "area_percent_of_strongest": "<1", "kinetic_energy_and_motion": "Li 62%, O 32%"}, {"frequency_cm-1": 286, "symmetry": "A2", "area_percent_of_strongest": "<1", "kinetic_energy_and_motion": "Li 65%, O 29%"}, {"frequency_cm-1": 299, "symmetry": "A2", "area_percent_of_strongest": 2, "kinetic_energy_and_motion": "O 77%"}, {"frequency_cm-1": 310, "symmetry": "B2", "area_percent_of_strongest": 3, "kinetic_energy_and_motion": "Li 54%, O 42%"}, {"frequency_cm-1": 317, "symmetry": "B1", "area_percent_of_strongest": "<1", "kinetic_energy_and_motion": "Li 59%, O 29%"}, {"frequency_cm-1": 319, "symmetry": "A2", "area_percent_of_strongest": "<1", "kinetic_energy_and_motion": "O 53%, Li 24%, V 23%"}, {"frequency_cm-1": 321, "symmetry": "B2", "area_percent_of_strongest": "<1", "kinetic_energy_and_motion": "O 55%, Li 35%"}, {"frequency_cm-1": 324, "symmetry": "A1", "area_percent_of_strongest": 17, "kinetic_energy_and_motion": "O 66%, Li 27%"}, {"frequency_cm-1": 324, "symmetry": "B1", "area_percent_of_strongest": 4, "kinetic_energy_and_motion": "O 74%, Li 15%"}, {"frequency_cm-1": 330, "symmetry": "A1", "area_percent_of_strongest": 2, "kinetic_energy_and_motion": "O 45%, Li 42%"}, {"frequency_cm-1": 343, "symmetry": "B1", "area_percent_of_strongest": 1, "kinetic_energy_and_motion": "Li 78%, O 16%"}, {"frequency_cm-1": 343, "symmetry": "A2", "area_percent_of_strongest": 2, "kinetic_energy_and_motion": "Li 63%, O 35%"}, {"frequency_cm-1": 345, "symmetry": "A1", "area_percent_of_strongest": 2, "kinetic_energy_and_motion": "O 43%, Li 39%, V 18%"}, {"frequency_cm-1": 346, "symmetry": "B2", "area_percent_of_strongest": "<1", "kinetic_energy_and_motion": "O 65%, V 17%, Li 16%"}, {"frequency_cm-1": 354, "symmetry": "A2", "area_percent_of_strongest": "<1", "kinetic_energy_and_motion": "Li 50%, O 38%"}, {"frequency_cm-1": 360, "symmetry": "A2", "area_percent_of_strongest": "<1", "kinetic_energy_and_motion": "Li 55%, O 26%, V 16%"}, {"frequency_cm-1": 364, "symmetry": "B1", "area_percent_of_strongest": 7, "kinetic_energy_and_motion": "O 47%, Li 31%, V 20%"}, {"frequency_cm-1": 368, "symmetry": "A1", "area_percent_of_strongest": 4, "kinetic_energy_and_motion": "Li 76%, O 22%"}, {"frequency_cm-1": 370, "symmetry": "A1", "area_percent_of_strongest": 8, "kinetic_energy_and_motion": "Li 68%, O 29%"}, {"frequency_cm-1": 372, "symmetry": "B2", "area_percent_of_strongest": 1, "kinetic_energy_and_motion": "Li 61%, O 36%"}, {"frequency_cm-1": 375, "symmetry": "A2", "area_percent_of_strongest": 6, "kinetic_energy_and_motion": "Li 47%, O 44%"}, {"frequency_cm-1": 385, "symmetry": "B1", "area_percent_of_strongest": "<1", "kinetic_energy_and_motion": "O 84%"}, {"frequency_cm-1": 387, "symmetry": "B1", "area_percent_of_strongest": 2, "kinetic_energy_and_motion": "Li 73%, O 22%"}, {"frequency_cm-1": 393, "symmetry": "B2", "area_percent_of_strongest": 4, "kinetic_energy_and_motion": "O 53%, Li 45%"}, {"frequency_cm-1": 393, "symmetry": "A2", "area_percent_of_strongest": "<1", "kinetic_energy_and_motion": "O 46%, Li 39%"}, {"frequency_cm-1": 396, "symmetry": "A1", "area_percent_of_strongest": 10, "kinetic_energy_and_motion": "O 65%, V 23%"}, {"frequency_cm-1": 397, "symmetry": "A1", "area_percent_of_strongest": 5, "kinetic_energy_and_motion": "Li 61%, O 36%"}, {"frequency_cm-1": 398, "symmetry": "B2", "area_percent_of_strongest": 2, "kinetic_energy_and_motion": "O 41%, Li 30%, V 23%"}, {"frequency_cm-1": 405, "symmetry": "A2", "area_percent_of_strongest": 1, "kinetic_energy_and_motion": "O 71%, Li 20%"}, {"frequency_cm-1": 412, "symmetry": "B1", "area_percent_of_strongest": 1, "kinetic_energy_and_motion": "O 66%, Li 24%"}, {"frequency_cm-1": 424, "symmetry": "B2", "area_percent_of_strongest": "<1", "kinetic_energy_and_motion": "O 61%, Li 37%"}, {"frequency_cm-1": 433, "symmetry": "A1", "area_percent_of_strongest": "<1", "kinetic_energy_and_motion": "O 72%, Li 22%"}, {"frequency_cm-1": 437, "symmetry": "A2", "area_percent_of_strongest": "<1", "kinetic_energy_and_motion": "O 51%, Li 43%"}, {"frequency_cm-1": 438, "symmetry": "B1", "area_percent_of_strongest": 10, "kinetic_energy_and_motion": "O 56%, Li 36%"}, {"frequency_cm-1": 468, "symmetry": "B2", "area_percent_of_strongest": 1, "kinetic_energy_and_motion": "Li 58%, O 39%"}, {"frequency_cm-1": 476, "symmetry": "A2", "area_percent_of_strongest": "<1", "kinetic_energy_and_motion": "O 76%"}, {"frequency_cm-1": 481, "symmetry": "A1", "area_percent_of_strongest": 4, "kinetic_energy_and_motion": "O 86%"}, {"frequency_cm-1": 482, "symmetry": "B2", "area_percent_of_strongest": 1, "kinetic_energy_and_motion": "O 67%, Li 21%"}, {"frequency_cm-1": 489, "symmetry": "B1", "area_percent_of_strongest": "<1", "kinetic_energy_and_motion": "O 75%"}, {"frequency_cm-1": 513, "symmetry": "A1", "area_percent_of_strongest": 17, "kinetic_energy_and_motion": "O 69%, V 15%"}, {"frequency_cm-1": 514, "symmetry": "A2", "area_percent_of_strongest": "<1", "kinetic_energy_and_motion": "O 63%, V 23%"}, {"frequency_cm-1": 519, "symmetry": "B1", "area_percent_of_strongest": "<1", "kinetic_energy_and_motion": "O 57%, V 24%"}, {"frequency_cm-1": 520, "symmetry": "B2", "area_percent_of_strongest": "<1", "kinetic_energy_and_motion": "O 70%"}, {"frequency_cm-1": 559, "symmetry": "B1", "area_percent_of_strongest": 2, "kinetic_energy_and_motion": "O 77%, P 21%"}, {"frequency_cm-1": 566, "symmetry": "A2", "area_percent_of_strongest": 1, "kinetic_energy_and_motion": "O 84%"}, {"frequency_cm-1": 570, "symmetry": "A1", "area_percent_of_strongest": 1, "kinetic_energy_and_motion": "O 74%, P 18%"}, {"frequency_cm-1": 572, "symmetry": "B2", "area_percent_of_strongest": "<1", "kinetic_energy_and_motion": "O 74%, P 16%"}, {"frequency_cm-1": 604, "symmetry": "A1", "area_percent_of_strongest": 4, "kinetic_energy_and_motion": "O 74%, P 25%"}, {"frequency_cm-1": 607, "symmetry": "B2", "area_percent_of_strongest": 3, "kinetic_energy_and_motion": "O 74%, P 24%"}, {"frequency_cm-1": 623, "symmetry": "A1", "area_percent_of_strongest": 8, "kinetic_energy_and_motion": "O 70%, P 22%"}, {"frequency_cm-1": 628, "symmetry": "B2", "area_percent_of_strongest": 2, "kinetic_energy_and_motion": "O 74%, P 22%"}, {"frequency_cm-1": 628, "symmetry": "A2", "area_percent_of_strongest": 3, "kinetic_energy_and_motion": "O 80%"}, {"frequency_cm-1": 630, "symmetry": "B1", "area_percent_of_strongest": 3, "kinetic_energy_and_motion": "O 75%, P 18%"}, {"frequency_cm-1": 643, "symmetry": "A2", "area_percent_of_strongest": "<1", "kinetic_energy_and_motion": "O 72%, P 18%"}, {"frequency_cm-1": 649, "symmetry": "B1", "area_percent_of_strongest": "<1", "kinetic_energy_and_motion": "O 77%"}, {"frequency_cm-1": 910, "symmetry": "A2", "area_percent_of_strongest": 12, "kinetic_energy_and_motion": "O 73%, V 23%"}, {"frequency_cm-1": 910, "symmetry": "A1", "area_percent_of_strongest": 8, "kinetic_energy_and_motion": "O 72%, V 24%"}, {"frequency_cm-1": 916, "symmetry": "B2", "area_percent_of_strongest": 3, "kinetic_energy_and_motion": "O 71%"}, {"frequency_cm-1": 931, "symmetry": "B1", "area_percent_of_strongest": 1, "kinetic_energy_and_motion": "O 85%; stretches P–O"}, {"frequency_cm-1": 932, "symmetry": "A2", "area_percent_of_strongest": 2, "kinetic_energy_and_motion": "O 87%; stretches P–O"}, {"frequency_cm-1": 939, "symmetry": "B1", "area_percent_of_strongest": 3, "kinetic_energy_and_motion": "O 73%, V 19%"}, {"frequency_cm-1": 941, "symmetry": "A1", "area_percent_of_strongest": 25, "kinetic_energy_and_motion": "O 64%, P 31%; stretches P–O"}, {"frequency_cm-1": 943, "symmetry": "A1", "area_percent_of_strongest": 14, "kinetic_energy_and_motion": "O 91%; stretches P–O"}, {"frequency_cm-1": 946, "symmetry": "B2", "area_percent_of_strongest": "<1", "kinetic_energy_and_motion": "O 92%; stretches P–O"}, {"frequency_cm-1": 947, "symmetry": "B1", "area_percent_of_strongest": 16, "kinetic_energy_and_motion": "O 77%, V 17%"}, {"frequency_cm-1": 966, "symmetry": "A2", "area_percent_of_strongest": 1, "kinetic_energy_and_motion": "O 83%"}, {"frequency_cm-1": 971, "symmetry": "B2", "area_percent_of_strongest": 31, "kinetic_energy_and_motion": "O 66%, P 23%; stretches P–O"}, {"frequency_cm-1": 977, "symmetry": "A1", "area_percent_of_strongest": 100, "kinetic_energy_and_motion": "O 80%, V 16%"}, {"frequency_cm-1": 991, "symmetry": "B2", "area_percent_of_strongest": 2, "kinetic_energy_and_motion": "O 76%"}, {"frequency_cm-1": 996, "symmetry": "B1", "area_percent_of_strongest": 3, "kinetic_energy_and_motion": "O 75%, P 17%; stretches P–O"}, {"frequency_cm-1": 996, "symmetry": "A1", "area_percent_of_strongest": 10, "kinetic_energy_and_motion": "O 63%, P 35%; stretches P–O"}, {"frequency_cm-1": 1020, "symmetry": "B2", "area_percent_of_strongest": 2, "kinetic_energy_and_motion": "O 65%, P 24%; stretches P–O"}, {"frequency_cm-1": 1027, "symmetry": "A2", "area_percent_of_strongest": "<1", "kinetic_energy_and_motion": "O 62%, P 32%; stretches P–O"}, {"frequency_cm-1": 1061, "symmetry": "A2", "area_percent_of_strongest": 1, "kinetic_energy_and_motion": "O 61%, P 34%; stretches P–O"}, {"frequency_cm-1": 1074, "symmetry": "B1", "area_percent_of_strongest": 4, "kinetic_energy_and_motion": "O 60%, P 38%; stretches P–O"}, {"frequency_cm-1": 1109, "symmetry": "B2", "area_percent_of_strongest": 3, "kinetic_energy_and_motion": "O 57%, P 42%; stretches P–O"}, {"frequency_cm-1": 1110, "symmetry": "A1", "area_percent_of_strongest": 7, "kinetic_energy_and_motion": "O 57%, P 43%; stretches P–O"}, {"frequency_cm-1": 1119, "symmetry": "A2", "area_percent_of_strongest": 4, "kinetic_energy_and_motion": "O 56%, P 42%; stretches P–O"}, {"frequency_cm-1": 1124, "symmetry": "B1", "area_percent_of_strongest": 1, "kinetic_energy_and_motion": "O 56%, P 42%; stretches P–O"}], "optical_modes_by_where_symmetry_allows_them": {"Raman": "30A2", "Raman and infrared": "29A1 + 29B1 + 29B2"}, "mean_electronic_permittivity": 3.26}, "ground_state": {"method": "r²SCAN", "program": "dft", "energy_above_hull_meV_per_atom": 4, "magnetic_order": "none"}, "notes_on_the_results": {"notes": ["In the vibration at 977 cm⁻¹, with the largest move of an atom taken as 0.1 Å, the first-order changes of length include −0.03 to +0.06 Å for P–O (1.51 to 1.57 Å long, and changing most at 1.56), −0.12 to −0.01 Å for V–O (1.63 to 1.94 Å long, and changing most at 1.63), −0.01 to +0.08 Å for Li–O (1.96 to 2.29 Å long, and changing most at 2.01) and +0.01 to +0.03 Å for V–P (2.74 to 3.16 Å long, and changing most at 3.16).", "For the three strongest lines, the sites with at least 15% of the kinetic energy are: O2 (40%), O1 (33%) and V (16%) in the A1 line at 977 cm⁻¹; O2 (25%), P (23%) and O3 (18%) in the B2 line at 971 cm⁻¹; O6 (40%) and P (31%) in the A1 line at 941 cm⁻¹. An element's sites are numbered in the structure's order.", "Polar modes are given at their transverse frequencies, with only the Raman area that is scattered within about 15 cm⁻¹ of those. Their longitudinal and oblique waves scatter at other frequencies, up to 1180 cm⁻¹, and are left out of the lines, the total and the shares."]}, "run_times": {"this_property": ["r²SCAN DFPT Γ-point phonons, permittivity and Born charges with their ground state (40 atoms, 45 k-points, further k-points of its own for the field's response): 4.7 min on 16 vCPUs (Intel Xeon).", "r²SCAN DFPT Raman tensors and χ⁽²⁾ with their ground state (40 atoms, 16 k-points, further k-points of its own for the field's response): 87 s on 16 vCPUs (Intel Xeon).", "Together these used 99 vCPU-minutes."]}}